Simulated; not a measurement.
{"film": "Rh", "face": "Rh(211)", "precursor": "Rh(EtCp)(chd)", "co_reactants": ["NH3"], "abbreviations": {"EtCpH": "1-ethylcyclopentadiene, C7H10", "EtCp": "ethylcyclopentadienyl, C7H9", "chd": "1,3-cyclohexadiene, C6H8", "C6H6": "benzene, C6H6"}, "about": "A calculated cycle of thermal atomic layer deposition (ALD), in growth on one face of the film itself, so it says nothing of nucleation on another material. Its values are calculated, and use a measurement only where they say so. The precursor and the process may never have been tried, and volatility wasn't calculated. * marks an adsorbed species, (g) a gas and (s) a solid. Formulas show which atoms are joined, and no multiple bonds.", "caveat": "In rev-vdW-DF2's tests of this slab with Cl, CO and an adatom, a finer k-mesh than the energies' moved an energy of adsorption by up to 0.02 eV (1.3%), a wider cell (where the site was the same) by 0.006 eV (0.4%), and more held layers by 0.03 eV (1.7%), where the percentages are of those energies' mean size. The clean slab has no moment in rev-vdW-DF2, but r²SCAN+rVV10 has a magnetic state that is 2 meV an atom lower, which isn't used.", "series": ["Thermal ALD on Rh(211) with NH3, in which the metal's precursor changes", "Thermal ALD on Rh(211) from Rh(EtCp)(chd), in which the co-reactant changes", "Thermal ALD from Rh(EtCp)(chd) and NH3, in which the film or its face changes"], "conditions": "Rh(EtCp)(chd) at 10 Pa for 2 s, then NH3 at 100 Pa for 10 s, each followed by 5 s in vacuum.", "method": {"slab": "The slab was cut from the crystal at rev-vdW-DF2's lattice (a = 3.811 Å), and is 8.4 Å thick, with its lowest 50% of atoms held. It has (111) terraces three atoms wide, between (100) steps.", "dft": "Plane-wave PAW DFT in our DFT code. Each adsorbed fragment and each step was calculated alone on a slab about 11 to 14 Å wide. Learned potentials proposed poses and paths, and rev-vdW-DF2 gave the structures and the adsorbates' harmonic vibrations. r²SCAN+rVV10, optB88-vdW and RPBE are single points on those. optB88-vdW is close kin to rev-vdW-DF2, so their agreement shows little. RPBE has no dispersion, and can leave a molecule unbound on those structures, which acts as a false barrier to its landing, so its kinetics means little for bulky precursors.", "network": "The steps were listed by rule: the loss of each ligand, the scissions of small fragments, chosen transfers of H and of ligands, and the ways to volatile products. A step outside that list may be faster. A metal complex or silane that any of our cycles doses is taken only in the pose in which it lands, even where a step makes it on the face. Some have a form that is lower by 0.2 to about 2 eV, so such a step can be far too slow. A larger ligand breaks down only by the one or two routes that a rough search with the learned potential PET-MAD found easiest, and takes H in one order. That choice matters: for one Ru precursor, adding other cycles' carbon fragments cut the growth 7 to 600 times, and the precursor's own deposition thousands of times.", "rates": "Harmonic transition-state theory, on the adsorbates' own modes less a saddle's lowest, with those under 50 cm⁻¹ raised to that, and ideal gases with their full entropy. There's no tunnelling, and equivalent paths count once. Diffusion and a molecule's landing in its adsorbed state are assumed to have no barrier. An atom joins or leaves a solid, with no barrier, as a bare adatom. On a flat face a lone one usually lies well above the solid, so the last ligand may leave more easily at a real step or island. A metal atom can also do so with one of the face's O, as at a kink, and in a further run with one halogen. Either can give etching, which may or may not be real. Where DFT's layers of a compound film's own elements, or of Al or Zn, gather into islands, atoms also pass straight between those and the solids, which can speed etching as well as growth, though a step's values are a lone adatom's. Other atoms first have to leave theirs.", "simulation": "Our own mean-field rate equations, with 15 sites a nm² and nothing fitted to measurements, ran from the clean face for up to 100 cycles. Residues can go on building up for thousands, so even a growth that isn't marked as still changing may later fall, or stop. By-products never return, one with a metal, Si or B but no C or H leaves no faster than its vapour pressure in that functional allows (where it isn't also a reactant, and the calculated solids and 100 Pa of O2 can make it up; RPBE's is often many powers of ten above the others', and can give false etching), and the face keeps its structure. In a cycle, residues stay on top and block the face, and a solid that their chemical potentials favour is only noted. The precursor was also run by itself, on the steps that all its cycles on this face share, and once more with its metal's carbides, nitrides, oxides and phosphides free to grow and one atomic layer of the film within reach. Any carbon of its own can also become graphite, with no barrier, in a third such run, and in no other. In those three its own O, and its N except on a nitride, are crowded as its other fragments are. No other solid has a surface of its own, so the model can miss the growth of an oxide that ends a real window. The cycles ended sooner only where they repeated exactly, or were very slow to integrate. Any others are marked as still changing if their deposit varied by over 5% plus 0.005 atoms a nm² in the last 30, unless they swing. A swing's mean can depend on the time steps. Bare foreign adatoms that are under 1e-20 a site name no solid, unless the face also holds islands of them, or bare carbon chains.", "crowding": "A fragment's binding weakens as in DFT's layers of it, or of one with the same two or more atoms other than H, and steeply beyond the densest, which a small cell can make too sharp for a large ligand. Any other, and NH3, is raised by the layer's spreading pressure times its van der Waals footprint, and if it's volatile by at most its binding. Any attraction in DFT's layers is left out, unless single atoms gather into islands. A gas with a calculated vapour pressure counts as volatile above 1e-4 Pa, a sharp switch that can itself start or stop the growth. Only this cycle's own layers lend their curves, so another cycle on this face may crowd the same fragment differently. A molecule that may lie on top of the layer takes almost no room, so one that evaporates slowly can pile up past a layer. A metal complex's saddle is raised as its reactants are, and any other by the mean of its two sides. There are no hydrogen bonds between unlike species, so NH3 and H2O are hindered too much. In 5678 of our rev-vdW-DF2 calculations of a fragment or a saddle in a layer of another, made after this rule was chosen, the mean rise was 0.52 eV, and 0.80 eV by this rule, whose mean error was 0.50 eV (77% of the rises' mean size). 40% of those layers were of O, CO, Cl or F, and 75% on pure metals. A full layer can jam, since a step's products need their whole size in it, which can give a false lack of growth. Growth can be very sensitive to those sizes: making one residue 7% smaller cut one cycle's a hundredfold, and giving fragments that differ only in H their own sizes, in place of one, moved some onsets by over 200 K, in several functionals alike. The model also assumes that H crowds only H, that bare metal atoms crowd only each other, that a co-reactant's own O, N, halogen, Si, B, Al or Zn species crowd only each other (but for O beside a halide or oxide precursor), and that all the rest crowd each other. In DFT's layers those groups do crowd each other. The assumption stands in for a real layer's defects and for reactions on top of it, so the groups' amounts can add up to more than a real face holds. One further run has a single group. Where a layer was calculated in two cells, and its lone fragment binds more strongly in the wider one than in the narrower, that gain is left out, as is any smaller repulsion."}, "checks_against_measurements": ["This model missed our pass mark against published processes (70% of each outcome right, and temperatures within 50 K, better than guessing their median and 75% in order). So did an earlier version, whose cases guided its changes. It ran at its own doses, on flat faces, and is fitted to no case, but wasn't built blind to any. Growth counted, self-limited or not, at any temperature that the paper tried, unless one foreign solid stayed favoured. The figures are rev-vdW-DF2's. Its new cases are too few for a pass. Of 6 processes that grew the metal, it grew it in 3, but all of those are just old cases with one more dose. In 6 that grew an oxide or a nitride, it grew no metal, but nothing else either. For 7 precursors, its temperatures of decomposition were a mean 219 K from the published ones (42% of the absolute temperature; +162 K with its sign), or 120 K (23%; +40 K) if their carbon can become graphite, against 85 K for guessing their median. Many of the published ones are only upper bounds, and one is disputed. On the old cases, which are no test of the changes, it grew the metal in 19 of the 24 that did (RPBE in 4, and rev-vdW-DF2 in 2 if every adsorbate crowds every other), and wrongly in 3 of the 11 that didn't. It was off by 78 K (16%; +58 K) in 18 lowest reported temperatures of growth, against 47 K for guessing, and by 267 K (50%; +255 K) in 8 of decomposition, or 126 K (24%; +37 K) with graphite, against 86 K. Temperatures outside 50 to 650 °C count as those ends, and without graphite 9 of the 15 precursors didn't decompose below 650 °C. Most of the processes that grew the metal burn the ligands of Ru, Rh or Ir, and none confirms the model's growth from a chloride, or of a silicide or an aluminide.", "Against the tabulated enthalpies of 26 whole reactions of 12 precursors (halides, carbonyls and RuO₄), for each molecule of precursor, the mean absolute error was 1.57 eV (47% of the mean size) in rev-vdW-DF2, 1.59 (47%) in r²SCAN+rVV10, 1.94 (57%) in optB88-vdW and 1.76 (52%) in RPBE. Every one was too far uphill in every method, so the methods' spread doesn't show this error. VASP repeated three of them in all but RPBE, and was a further 0.05 to 0.36 eV uphill (2% to 13% of the error). In rev-vdW-DF2, 93 differences between them of over 0.3 eV (5.1 on average) were 15% off, and 95% had the right sign. So rev-vdW-DF2 missed our pass mark (0.5 eV and 15%). For 3 that burn two precursors' ligands, the mean absolute error was 5.53 eV (8.9% of the mean size) in rev-vdW-DF2, 4.46 (7.1%) in r²SCAN+rVV10, 5.67 (9.1%) in optB88-vdW and 4.88 (7.8%) in RPBE. So rev-vdW-DF2 missed our pass mark (the same).", "Against 15 barriers of small molecules on Ru, Rh, Ir and NiAl, derived from measurements (three are those of functionals that match molecular beams, one of them RPBE), the mean absolute error was 0.41 eV (46% of the mean size) in rev-vdW-DF2, 0.50 (55%) in r²SCAN+rVV10, 0.35 (39%) in optB88-vdW and 0.16 (18%) in RPBE. On average rev-vdW-DF2 put the 7 from the gas 0.56 eV (77%) too low, the 5 splittings on the surface 0.29 eV (31%) too low and the 3 recombinations 0.28 eV (22%) too high. In rev-vdW-DF2, 29 differences between them of over 0.2 eV (0.87 on average) were 58% off, and 86% had the right sign. So rev-vdW-DF2 missed our pass mark (0.2 eV and 25%, with differences under 50% off and 85% right in sign). RPBE met it. Trends between faces are barely tested. No measured case had a halogen, a precursor or a large ligand, or was on Mo or a silicide.", "Against 9 binding energies of H, O and small molecules on Ru, Rh and Ir, derived from measurements, the mean absolute error was 0.33 eV (29% of the mean size) in rev-vdW-DF2, 0.49 (43%) in r²SCAN+rVV10, 0.33 (29%) in optB88-vdW and 0.29 (25%) in RPBE. In rev-vdW-DF2, all of them were too strong. RPBE's error is mostly that of NH₃ and two alkanes, which it binds too weakly or not at all. In rev-vdW-DF2, 7 differences between them of over 0.2 eV (0.61 on average) were 25% off, and 100% had the right sign. So rev-vdW-DF2 missed our pass mark (0.2 eV and 25%, with differences under 50% off and 85% right in sign). Trends between faces are barely tested. No measured case had a halogen, a precursor or a large ligand, or was on Mo or a compound."], "this_network": {"fragments": 88, "steps": {"with a saddle": 114, "with an estimated top": 1}, "layers": 13}, "how_steps_are_given": "Each functional's list is the reaction energy and the barrier (electronic, in eV), and log10 of the rate constant per second at 200, 300 and 400 °C. All are for the bare face, and count from reactants that lie apart, so crowding changes them. A rate is the constant times each reactant's coverage, and a landing's is for one site at its dose's pressure. The bonds and the prefactor are rev-vdW-DF2's, and the prefactor goes with the electronic barrier at 300 °C. The lists of fastest steps rank only scissions, chosen transfers and desorption, and not additions or most other reverse steps, which may be faster.", "cycle": {"simulation": "rev-vdW-DF2's at 400 °C", "outcome": "self-limited growth", "its last cycle's balance for each Rh atom, to two figures, without traces but with side reactions, which an endless supply of gas can make huge": "Rh(EtCp)(chd)(g) + 120000 NH3(g) → Rh(s) + 0.055 cyclo[C(CHCH3)CHCHCHCH](g) + 0.13 chd(g) + 0.44 C6H6(g) + 9.2 HCN(g) + 190000 H2(g) + 62000 N2(g)", "route": "One closed route along that cycle's net flows, for one unit of Rh. Others run beside it, so its net reaction needn't be the balance.", "net": {"reaction": "Rh(EtCp)(chd)(g) + 13 NH3(g) → Rh(s) + 13 HCN(g) + 43/2 H2(g)", "electronic energy, and free energy at 200, 300 and 400 °C with each gas at 1 bar, in eV": {"rev-vdW-DF2": [28.03, 9.82, 7.06, 4.24], "r²SCAN+rVV10": [31.21, 13.0, 10.25, 7.43], "optB88-vdW": [26.54, 8.33, 5.57, 2.76], "RPBE": [26.16, 7.95, 5.19, 2.37]}, "agreement": "The functionals agree on the sign at 300 °C, where they differ by up to 5.06 eV, or 72% of its mean size.", "by_other_methods": {"about": "Enthalpy at 298 K, partly from measurement. The gases and the solid's free atoms are in each method, in Gaussians, with rev-vdW-DF2's vibrations. The atoms condense by their elements' measured enthalpies of sublimation (CRC Handbook, 2000), and a compound forms from its elements in rev-vdW-DF2. It has no spin–orbit coupling, whose lowering of a heavy atom would put deposition further downhill. No rate or simulation uses it. Against the tabulated enthalpies of 12 reductions of gaseous halides and oxides by H₂, the mean absolute error was 0.46 eV (20% of the mean size) in ωB97M-V, 0.55 (23%) in ωB97M(2) and 0.35 (15%) in CCSD(T). So ωB97M-V missed our pass mark (0.5 eV and 15%). On the 26 reactions by which the slabs' methods were checked, the mean absolute error was 0.72 eV (21% of the mean size) in ωB97M-V, 0.85 (25%) in ωB97M(2) and 0.32 (9.4%) in CCSD(T). On the 3 that burn ligands, the mean absolute error was 1.68 eV (2.7% of the mean size) in ωB97M-V, 1.68 (2.7%) in ωB97M(2) and 0.32 (2.1%) in CCSD(T) (on the 1 that gave a value). No scored case had Rh or Ir.", "enthalpy_at_25_°C_eV": {"CCSD(T)": 22.05, "ωB97M-V": 23.43, "ωB97M(2)": 23.01}}}, "doses": [{"dose": "Rh(EtCp)(chd)", "sum": "Rh(EtCp)(chd)(g) → Rh(s) + 13/5 CCHCHCC* + 59/10 H2(g)", "steps": [{"step": "Rh(EtCp)(chd)(g) → Rh(EtCp)(chd)*", "rev-vdW-DF2": [-3.63, 0.0, 3.7, 3.6, 3.6], "r²SCAN+rVV10": [-4.24, 0.0, 3.7, 3.6, 3.6], "optB88-vdW": [-3.56, 0.0, 3.7, 3.6, 3.6], "RPBE": [-0.45, 0.0, 3.6, 2.6, 2.0]}, {"step": "Rh(EtCp)(chd)* → Rh(EtCp)* + chd*", "note": "Its top is the highest of several saddles.", "rev-vdW-DF2": [-1.78, 0.13, 12.4, 12.6, 12.8], "r²SCAN+rVV10": [-1.86, 0.15, 12.2, 12.5, 12.7], "optB88-vdW": [-1.83, 0.06, 13.0, 13.1, 13.1], "RPBE": [-2.2, 0.04, 13.0, 13.1, 13.1], "bonds_at_the_saddle": "Rh–C 2.62 Å", "log10_prefactor": 13.8}, {"step": "Rh(EtCp)* → Rh(cyclo[C(CHCH3)CHCHCHCH])* + H*", "rev-vdW-DF2": [-0.35, 0.57, 8.2, 9.1, 9.7], "r²SCAN+rVV10": [-0.44, 0.57, 8.2, 9.0, 9.6], "optB88-vdW": [-0.27, 0.65, 7.4, 8.3, 9.1], "RPBE": [-0.13, 0.58, 8.1, 8.9, 9.6], "bonds_at_the_saddle": "C–H 1.43 Å", "log10_prefactor": 14.0}, {"step": "Rh(cyclo[C(CHCH3)CHCHCHCH])* → Rh* + cyclo[C(CHCH3)CHCHCHCH]*", "rev-vdW-DF2": [0.1, 0.47, 8.1, 9.0, 9.6], "r²SCAN+rVV10": [0.11, 0.48, 8.1, 8.9, 9.5], "optB88-vdW": [0.07, 0.46, 8.3, 9.1, 9.7], "RPBE": [0.23, 0.53, 7.5, 8.5, 9.1], "bonds_at_the_saddle": "Rh–C 2.89 Å", "log10_prefactor": 13.2}, {"step": "cyclo[C(CHCH3)CHCHCHCH]* → cyclo[C(CHCH2)CHCHCHCH]* + H*", "rev-vdW-DF2": [-0.35, 0.35, 9.9, 10.3, 10.7], "r²SCAN+rVV10": [-0.42, 0.31, 10.3, 10.7, 11.0], "optB88-vdW": [-0.28, 0.47, 8.6, 9.3, 9.8], "RPBE": [-0.34, 0.44, 9.0, 9.6, 10.0], "bonds_at_the_saddle": "C–H 1.37 Å", "log10_prefactor": 13.4}, {"step": "cyclo[C(CHCH2)CHCHCHCH]* → cyclo[C(CHCH)CHCHCHCH]* + H*", "rev-vdW-DF2": [0.24, 0.75, 6.3, 7.5, 8.3], "r²SCAN+rVV10": [0.16, 0.74, 6.3, 7.5, 8.3], "optB88-vdW": [0.36, 0.85, 5.2, 6.5, 7.5], "RPBE": [0.54, 0.96, 4.0, 5.5, 6.6], "bonds_at_the_saddle": "C–H 1.64 Å", "log10_prefactor": 14.0}, {"step": "cyclo[C(CHCH)CHCHCHCH]* → cyclo[C(CHCH)CCHCHCH]* + H*", "rev-vdW-DF2": [-0.11, 0.56, 9.0, 9.8, 10.3], "r²SCAN+rVV10": [-0.25, 0.49, 9.7, 10.4, 10.8], "optB88-vdW": [0.03, 0.7, 7.4, 8.5, 9.2], "RPBE": [0.29, 0.95, 4.8, 6.3, 7.4], "bonds_at_the_saddle": "C–H 1.58 Å", "log10_prefactor": 14.7}, {"step": "chd* → cyclo[CH2CHCHCHCHCH]* + H*", "rev-vdW-DF2": [-0.32, 0.42, 9.5, 10.1, 10.5], "r²SCAN+rVV10": [-0.4, 0.4, 9.8, 10.3, 10.6], "optB88-vdW": [-0.24, 0.52, 8.5, 9.2, 9.7], "RPBE": [-0.09, 0.6, 7.6, 8.5, 9.1], "bonds_at_the_saddle": "C–H 1.46 Å", "log10_prefactor": 13.8}, {"step": "cyclo[C(CHCH)CCHCHCH]* → cyclo[C(CHC)CCHCHCH]* + H*", "rev-vdW-DF2": [-0.07, 0.6, 7.8, 8.8, 9.5], "r²SCAN+rVV10": [-0.16, 0.6, 7.9, 8.8, 9.5], "optB88-vdW": [-0.02, 0.67, 7.1, 8.2, 8.9], "RPBE": [-0.14, 0.54, 8.5, 9.3, 9.9], "bonds_at_the_saddle": "C–H 1.60 Å", "log10_prefactor": 14.0}, {"step": "cyclo[CH2CHCHCHCHCH]* → C6H6* + H*", "rev-vdW-DF2": [-0.6, 0.38, 10.1, 10.6, 11.0], "r²SCAN+rVV10": [-0.7, 0.34, 10.5, 10.9, 11.3], "optB88-vdW": [-0.55, 0.46, 9.2, 9.8, 10.3], "RPBE": [-0.49, 0.5, 8.7, 9.5, 10.1], "bonds_at_the_saddle": "C–H 1.44 Å", "log10_prefactor": 13.9}, {"step": "cyclo[C(CHC)CCHCHCH]* → cyclo[C(CHC)CCCHCH]* + H*", "rev-vdW-DF2": [0.11, 0.68, 7.3, 8.3, 9.1], "r²SCAN+rVV10": [0.11, 0.73, 6.8, 7.9, 8.7], "optB88-vdW": [0.16, 0.75, 6.5, 7.7, 8.5], "RPBE": [0.15, 0.73, 6.7, 7.9, 8.7], "bonds_at_the_saddle": "C–H 1.57 Å", "log10_prefactor": 14.3}, {"step": "C6H6* → cyclo[CCHCHCHCHCH]* + H*", "rev-vdW-DF2": [0.23, 0.89, 5.6, 7.0, 8.0], "r²SCAN+rVV10": [0.06, 0.78, 6.8, 7.9, 8.8], "optB88-vdW": [0.37, 1.05, 3.9, 5.6, 6.8], "RPBE": [0.63, 1.29, 1.4, 3.5, 5.0], "bonds_at_the_saddle": "C–H 1.58 Å", "log10_prefactor": 14.8}, {"step": "cyclo[C(CHC)CCCHCH]* → CCHCHC(C)CHC*", "rev-vdW-DF2": [-0.38, 0.5, 8.5, 9.3, 9.9], "r²SCAN+rVV10": [-0.46, 0.55, 8.0, 8.9, 9.5], "optB88-vdW": [-0.39, 0.56, 7.9, 8.8, 9.5], "RPBE": [-0.37, 0.55, 8.0, 8.9, 9.5], "bonds_at_the_saddle": "C–C 1.86 Å", "log10_prefactor": 13.7}, {"step": "CCHCHC(C)CHC* → CCHCHCC* + CHC*", "rev-vdW-DF2": [-0.45, 1.13, 2.1, 4.1, 5.5], "r²SCAN+rVV10": [-0.55, 1.18, 1.5, 3.6, 5.1], "optB88-vdW": [-0.35, 1.21, 1.1, 3.3, 4.8], "RPBE": [-0.42, 1.2, 1.3, 3.4, 4.9], "bonds_at_the_saddle": "C–C 2.04 Å", "log10_prefactor": 14.0}, {"step": "cyclo[CCHCHCHCHCH]* → cyclo[CCCHCHCHCH]* + H*", "rev-vdW-DF2": [0.13, 0.75, 6.4, 7.6, 8.4], "r²SCAN+rVV10": [0.21, 0.81, 5.8, 7.1, 8.0], "optB88-vdW": [0.15, 0.81, 5.8, 7.1, 8.0], "RPBE": [0.03, 0.79, 6.0, 7.3, 8.1], "bonds_at_the_saddle": "C–H 1.59 Å", "log10_prefactor": 14.2}, {"step": "cyclo[CCCHCHCHCH]* → cyclo[CCCCHCHCH]* + H*", "rev-vdW-DF2": [0.3, 0.93, 4.8, 6.3, 7.4], "r²SCAN+rVV10": [0.26, 0.91, 5.1, 6.6, 7.6], "optB88-vdW": [0.26, 1.0, 4.1, 5.7, 6.9], "RPBE": [0.07, 1.04, 3.7, 5.4, 6.6], "bonds_at_the_saddle": "C–H 1.70 Å", "log10_prefactor": 14.5}, {"step": "cyclo[CCCCHCHCH]* → CCHCHCHCC*", "rev-vdW-DF2": [-0.63, 0.52, 7.7, 8.6, 9.2], "r²SCAN+rVV10": [-0.79, 0.48, 8.1, 8.9, 9.5], "optB88-vdW": [-0.44, 0.64, 6.4, 7.5, 8.3], "RPBE": [-0.25, 0.76, 5.2, 6.5, 7.4], "bonds_at_the_saddle": "C–C 1.87 Å", "log10_prefactor": 13.2}, {"step": "CCHCHCHCC* → CCHCHCHC* + C*", "rev-vdW-DF2": [-0.65, 1.23, 0.7, 2.9, 4.5], "r²SCAN+rVV10": [-0.75, 1.29, 0.1, 2.5, 4.1], "optB88-vdW": [-0.59, 1.25, 0.5, 2.8, 4.4], "RPBE": [-0.55, 1.14, 1.6, 3.7, 5.2], "bonds_at_the_saddle": "C–C 1.97 Å", "log10_prefactor": 13.8}, {"step": "CCHCHCHC* → CHCHC* + CHC*", "rev-vdW-DF2": [-0.08, 1.17, 1.4, 3.5, 5.0], "r²SCAN+rVV10": [-0.24, 1.15, 1.6, 3.7, 5.1], "optB88-vdW": [-0.01, 1.24, 0.7, 2.9, 4.4], "RPBE": [-0.09, 1.22, 0.9, 3.0, 4.6], "bonds_at_the_saddle": "C–C 2.01 Å", "log10_prefactor": 13.8}, {"step": "CHCHC* → CCHC* + H*", "rev-vdW-DF2": [0.36, 0.97, 4.5, 6.1, 7.2], "r²SCAN+rVV10": [0.32, 0.97, 4.5, 6.1, 7.2], "optB88-vdW": [0.46, 1.09, 3.3, 5.1, 6.4], "RPBE": [0.5, 1.13, 2.9, 4.8, 6.1], "bonds_at_the_saddle": "C–H 1.56 Å", "log10_prefactor": 14.7}, {"step": "CHC* → C2* + H*", "times": "7/5", "rev-vdW-DF2": [0.39, 1.05, 3.4, 5.1, 6.4], "r²SCAN+rVV10": [0.32, 1.05, 3.4, 5.2, 6.4], "optB88-vdW": [0.44, 1.11, 2.7, 4.6, 5.9], "RPBE": [0.48, 1.13, 2.5, 4.5, 5.8], "bonds_at_the_saddle": "C–H 1.56 Å", "log10_prefactor": 14.4}, {"step": "C2* → 2 C*", "times": "7/5", "rev-vdW-DF2": [-0.57, 1.45, -1.9, 0.8, 2.6], "r²SCAN+rVV10": [-0.72, 1.53, -2.7, 0.1, 2.0], "optB88-vdW": [-0.42, 1.48, -2.2, 0.5, 2.3], "RPBE": [-0.5, 1.4, -1.4, 1.2, 2.9], "bonds_at_the_saddle": "C–C 1.93 Å", "log10_prefactor": 13.5}, {"step": "CHC* + C* → CCHC*", "times": "3/5", "rev-vdW-DF2": [0.89, 1.95, -7.6, -3.9, -1.4], "r²SCAN+rVV10": [1.07, 2.07, -8.8, -5.0, -2.3], "optB88-vdW": [0.8, 2.01, -8.2, -4.4, -1.8], "RPBE": [0.83, 1.99, -8.0, -4.3, -1.7], "bonds_at_the_saddle": "C–C 1.80 Å", "log10_prefactor": 13.2}, {"step": "CCHC* + C* → CCHCC*", "times": "8/5", "rev-vdW-DF2": [0.58, 1.49, -2.5, 0.2, 2.2], "r²SCAN+rVV10": [0.74, 1.67, -4.4, -1.3, 0.8], "optB88-vdW": [0.57, 1.51, -2.7, 0.1, 2.0], "RPBE": [0.64, 1.52, -2.8, 0.0, 2.0], "bonds_at_the_saddle": "C–C 1.96 Å", "log10_prefactor": 13.3}, {"step": "CCHCC* + H* → CCHCHC*", "times": "8/5", "rev-vdW-DF2": [-0.57, 0.58, 6.7, 7.8, 8.6], "r²SCAN+rVV10": [-0.58, 0.64, 6.1, 7.3, 8.2], "optB88-vdW": [-0.7, 0.6, 6.5, 7.7, 8.5], "RPBE": [-0.71, 0.6, 6.6, 7.7, 8.5], "bonds_at_the_saddle": "C–H 1.64 Å", "log10_prefactor": 13.0}, {"step": "CCHCHC* + C* → CCHCHCC*", "times": "8/5", "rev-vdW-DF2": [0.3, 1.61, -3.7, -0.7, 1.4], "r²SCAN+rVV10": [0.46, 1.79, -5.6, -2.3, 0.0], "optB88-vdW": [0.18, 1.58, -3.4, -0.5, 1.6], "RPBE": [0.21, 1.61, -3.7, -0.7, 1.4], "bonds_at_the_saddle": "C–C 2.03 Å", "log10_prefactor": 13.4}, {"step": "2 H* → H2*, with no saddle by assumption", "times": "59/10", "note": "Many starts of H2* fell apart as they relaxed on the learned potential PET-MAD, so the simulation lets it split and rejoin with no saddle, beside any path that has one. DFT didn't test that.", "reaction_energy_eV": {"rev-vdW-DF2": 0.54, "r²SCAN+rVV10": 0.6, "optB88-vdW": 0.52, "RPBE": 0.48}}, {"step": "H2* → H2(g)", "times": "59/10", "rev-vdW-DF2": [0.59, 0.59, 8.3, 9.3, 10.0], "r²SCAN+rVV10": [0.75, 0.75, 6.5, 7.8, 8.7], "optB88-vdW": [0.52, 0.52, 9.0, 9.8, 10.4], "RPBE": [0.38, 0.38, 10.5, 11.1, 11.5], "log10_prefactor": 14.4}, {"step": "Rh* → Rh(s)", "reaction_energy_eV": {"rev-vdW-DF2": -0.4, "r²SCAN+rVV10": -0.39, "optB88-vdW": -0.38, "RPBE": -0.34}}]}, {"dose": "NH3", "sum": "13/5 CCHCHCC* + 13 NH3(g) → 13 HCN(g) + 78/5 H2(g)", "steps": [{"step": "CCHCHCC* → CCHCHC* + C*", "times": "13/5", "rev-vdW-DF2": [-0.3, 1.31, -0.2, 2.2, 3.9], "r²SCAN+rVV10": [-0.46, 1.33, -0.4, 2.0, 3.7], "optB88-vdW": [-0.18, 1.4, -1.1, 1.4, 3.2], "RPBE": [-0.21, 1.4, -1.1, 1.4, 3.2], "bonds_at_the_saddle": "C–C 2.03 Å", "log10_prefactor": 13.7}, {"step": "CCHCHC* → CCHCC* + H*", "times": "13/5", "rev-vdW-DF2": [0.57, 1.16, 3.1, 5.0, 6.3], "r²SCAN+rVV10": [0.58, 1.22, 2.5, 4.5, 5.9], "optB88-vdW": [0.7, 1.3, 1.6, 3.7, 5.2], "RPBE": [0.71, 1.31, 1.5, 3.6, 5.2], "bonds_at_the_saddle": "C–H 1.64 Å", "log10_prefactor": 15.2}, {"step": "CCHCC* → CCHC* + C*", "times": "13/5", "rev-vdW-DF2": [-0.58, 0.91, 3.8, 5.4, 6.6], "r²SCAN+rVV10": [-0.74, 0.92, 3.6, 5.3, 6.5], "optB88-vdW": [-0.57, 0.94, 3.4, 5.2, 6.4], "RPBE": [-0.64, 0.88, 4.0, 5.7, 6.8], "bonds_at_the_saddle": "C–C 1.96 Å", "log10_prefactor": 13.4}, {"step": "CCHC* → CHC* + C*", "times": "13/5", "rev-vdW-DF2": [-0.89, 1.06, 2.3, 4.2, 5.6], "r²SCAN+rVV10": [-1.07, 1.0, 3.0, 4.8, 6.0], "optB88-vdW": [-0.8, 1.21, 0.8, 2.9, 4.5], "RPBE": [-0.83, 1.16, 1.3, 3.4, 4.9], "bonds_at_the_saddle": "C–C 1.80 Å", "log10_prefactor": 13.6}, {"step": "NH3(g) → NH3*", "times": "13", "rev-vdW-DF2": [-1.21, 0.0, 5.3, 5.2, 5.2], "r²SCAN+rVV10": [-1.32, 0.0, 5.3, 5.2, 5.2], "optB88-vdW": [-1.2, 0.0, 5.3, 5.2, 5.2], "RPBE": [-0.71, 0.0, 5.3, 5.2, 5.2]}, {"step": "CHC* → CH* + C*", "times": "13/5", "rev-vdW-DF2": [-0.02, 1.45, -1.7, 0.9, 2.8], "r²SCAN+rVV10": [-0.16, 1.52, -2.4, 0.3, 2.3], "optB88-vdW": [0.11, 1.52, -2.4, 0.3, 2.3], "RPBE": [0.09, 1.49, -2.1, 0.6, 2.5], "bonds_at_the_saddle": "C–C 1.91 Å", "log10_prefactor": 13.7}, {"step": "NH3* → NH2* + H*", "times": "13", "rev-vdW-DF2": [-0.35, 0.86, 4.2, 5.6, 6.5], "r²SCAN+rVV10": [-0.43, 0.86, 4.3, 5.6, 6.5], "optB88-vdW": [-0.32, 0.91, 3.7, 5.1, 6.1], "RPBE": [-0.24, 0.97, 3.1, 4.6, 5.7], "bonds_at_the_saddle": "N–H 1.43 Å", "log10_prefactor": 13.1}, {"step": "NH2* → NH* + H*", "times": "13", "rev-vdW-DF2": [0.19, 1.26, 2.0, 4.0, 5.4], "r²SCAN+rVV10": [0.14, 1.29, 1.7, 3.7, 5.2], "optB88-vdW": [0.25, 1.35, 1.1, 3.2, 4.7], "RPBE": [0.34, 1.44, 0.1, 2.4, 4.0], "bonds_at_the_saddle": "N–H 1.55 Å", "log10_prefactor": 15.1}, {"step": "CH* → C* + H*", "times": "13/5", "rev-vdW-DF2": [-0.16, 0.72, 6.8, 7.9, 8.7], "r²SCAN+rVV10": [-0.24, 0.72, 6.8, 7.9, 8.7], "optB88-vdW": [-0.09, 0.81, 5.8, 7.1, 8.0], "RPBE": [-0.11, 0.77, 6.2, 7.5, 8.3], "bonds_at_the_saddle": "C–H 1.37 Å", "log10_prefactor": 14.2}, {"step": "NH* → H* + N*", "times": "13", "rev-vdW-DF2": [-0.13, 1.06, 3.4, 5.1, 6.4], "r²SCAN+rVV10": [-0.22, 1.08, 3.2, 5.0, 6.2], "optB88-vdW": [-0.1, 1.11, 2.9, 4.7, 6.0], "RPBE": [-0.1, 1.09, 3.1, 4.9, 6.2], "bonds_at_the_saddle": "N–H 1.46 Å", "log10_prefactor": 14.5}, {"step": "C* + N* → CN*", "times": "13", "rev-vdW-DF2": [0.06, 1.67, -4.6, -1.5, 0.7], "r²SCAN+rVV10": [0.15, 1.82, -6.3, -2.9, -0.5], "optB88-vdW": [-0.04, 1.57, -3.6, -0.7, 1.4], "RPBE": [0.02, 1.58, -3.7, -0.8, 1.3], "bonds_at_the_saddle": "C–N 2.11 Å", "log10_prefactor": 13.1}, {"step": "CN* + H* → HCN*", "times": "13", "rev-vdW-DF2": [0.35, 0.72, 5.3, 6.7, 7.6], "r²SCAN+rVV10": [0.43, 0.78, 4.8, 6.2, 7.3], "optB88-vdW": [0.33, 0.75, 5.1, 6.5, 7.5], "RPBE": [0.38, 0.72, 5.3, 6.7, 7.6], "bonds_at_the_saddle": "C–H 1.49 Å", "log10_prefactor": 13.1}, {"step": "HCN* → HCN(g)", "times": "13", "rev-vdW-DF2": [2.24, 2.24, -6.2, -2.2, 0.7], "r²SCAN+rVV10": [2.55, 2.55, -9.5, -4.9, -1.6], "optB88-vdW": [2.06, 2.06, -4.3, -0.6, 2.0], "RPBE": [1.31, 1.31, 3.6, 6.0, 7.6], "log10_prefactor": 17.5}, {"step": "2 H* → H2*", "times": "78/5", "rev-vdW-DF2": [0.54, 0.55, 7.6, 8.7, 9.6], "r²SCAN+rVV10": [0.6, 0.6, 6.9, 8.2, 9.1], "optB88-vdW": [0.52, 0.55, 7.7, 8.9, 9.6], "RPBE": [0.48, 0.5, 8.2, 9.3, 10.0], "bonds_at_the_saddle": "H–H 1.06 Å", "log10_prefactor": 13.5}, {"step": "H2* → H2(g)", "times": "78/5", "values": "as above"}]}]}, "competing_reactions": {"fastest_steps_of_each_reactant_and_ligand": {"Rh(EtCp)(chd)*": [{"step": "Rh(EtCp)(chd)* → Rh(EtCp)* + chd*", "values": "as above"}, {"step": "Rh(EtCp)(chd)* → Rh(chd)* + (EtCp)*", "note": "Its top is the highest of several saddles.", "rev-vdW-DF2": [-1.62, 0.17, 11.6, 11.9, 12.1], "r²SCAN+rVV10": [-1.68, 0.18, 11.5, 11.8, 12.0], "optB88-vdW": [-1.65, 0.09, 12.5, 12.6, 12.7], "RPBE": [-1.93, 0.08, 12.6, 12.7, 12.8], "bonds_at_the_saddle": "Rh–C 2.35 Å", "log10_prefactor": 13.4}, {"step": "Rh(EtCp)(chd)* → Rh(cyclo[CH2CHCHCHCHCH])(EtCp)* + H*", "note": "In DFT further bonds parted beyond its top.", "rev-vdW-DF2": [-1.68, 0.55, 8.8, 9.6, 10.2], "r²SCAN+rVV10": [-1.86, 0.56, 8.7, 9.5, 10.1], "optB88-vdW": [-1.62, 0.63, 7.9, 8.8, 9.5], "RPBE": [-1.75, 0.62, 8.0, 8.9, 9.6], "bonds_at_the_saddle": "C–H 1.51 Å", "log10_prefactor": 14.4}, {"step": "Rh(EtCp)(chd)* → Rh(EtCp)(chd)(g)", "rev-vdW-DF2": [3.63, 3.63, -20.8, -13.9, -9.1], "r²SCAN+rVV10": [4.24, 4.24, -27.3, -19.2, -13.6], "optB88-vdW": [3.56, 3.56, -20.1, -13.3, -8.6], "RPBE": [0.45, 0.45, 13.0, 13.1, 13.1], "log10_prefactor": 18.0}], "NH3*": [{"step": "NH3* + NH* → 2 NH2*", "rev-vdW-DF2": [-0.54, 0.74, 5.1, 6.3, 7.0], "r²SCAN+rVV10": [-0.57, 0.77, 4.8, 6.0, 6.8], "optB88-vdW": [-0.56, 0.71, 5.4, 6.5, 7.2], "RPBE": [-0.59, 0.77, 4.7, 5.9, 6.8], "bonds_at_the_saddle": "N–H 1.25 Å, H–N 1.36 Å", "log10_prefactor": 12.7}, {"step": "NH3* → NH2* + H*", "values": "as above"}, {"step": "NH3* → NH3(g)", "rev-vdW-DF2": [1.21, 1.21, 2.9, 4.9, 6.3], "r²SCAN+rVV10": [1.32, 1.32, 1.7, 3.9, 5.5], "optB88-vdW": [1.2, 1.2, 3.0, 5.0, 6.4], "RPBE": [0.71, 0.71, 8.3, 9.3, 10.1], "log10_prefactor": 15.6}], "(EtCp)*": [{"step": "(EtCp)* → cyclo[C(CHCH3)CHCHCHCH]* + H*", "rev-vdW-DF2": [-0.36, 0.36, 10.0, 10.5, 10.8], "r²SCAN+rVV10": [-0.47, 0.31, 10.5, 10.9, 11.2], "optB88-vdW": [-0.31, 0.44, 9.1, 9.8, 10.2], "RPBE": [-0.02, 0.5, 8.5, 9.3, 9.8], "bonds_at_the_saddle": "C–H 1.42 Å", "log10_prefactor": 13.6}], "chd*": [{"step": "chd* → cyclo[CH2CHCHCHCHCH]* + H*", "values": "as above"}, {"step": "chd* → chd(g)", "rev-vdW-DF2": [2.94, 2.94, -13.0, -7.6, -3.9], "r²SCAN+rVV10": [3.33, 3.33, -17.1, -11.1, -6.8], "optB88-vdW": [2.88, 2.88, -12.4, -7.2, -3.5], "RPBE": [1.52, 1.52, 2.1, 4.8, 6.7], "log10_prefactor": 18.2}]}, "the_precursor_alone": {"about": "One dose and purge of the precursor on the clean face at 400 °C, in rev-vdW-DF2's simulation.", "gases_given_off_less_taken_up_per_nm2": {"H2(g)": 9.4, "Rh(EtCp)(chd)(g)": -1.9, "C6H6(g)": 0.62, "chd(g)": 0.16, "cyclo[C(CHCH3)CHCHCHCH](g)": 0.13}, "left_on_each_nm2": {"CCHCHCC*": 3.3, "C*": 0.63, "CCHCC*": 0.26, "CCHC*": 0.17, "C2*": 0.14}, "one_of_its_routes": "Rh(EtCp)(chd)(g) → Rh(s) + C6H6(g) + 7/5 CCHCHCC* + 41/10 H2(g)", "steps": [{"step": "Rh(EtCp)(chd)(g) → Rh(EtCp)(chd)*", "values": "as above"}, {"step": "Rh(EtCp)(chd)* → Rh(EtCp)* + chd*", "values": "as above"}, {"step": "Rh(EtCp)* → Rh(cyclo[C(CHCH3)CHCHCHCH])* + H*", "values": "as above"}, {"step": "Rh(cyclo[C(CHCH3)CHCHCHCH])* → Rh* + cyclo[C(CHCH3)CHCHCHCH]*", "values": "as above"}, {"step": "cyclo[C(CHCH3)CHCHCHCH]* → cyclo[C(CHCH2)CHCHCHCH]* + H*", "values": "as above"}, {"step": "cyclo[C(CHCH2)CHCHCHCH]* → cyclo[C(CHCH)CHCHCHCH]* + H*", "values": "as above"}, {"step": "cyclo[C(CHCH)CHCHCHCH]* → cyclo[C(CHCH)CCHCHCH]* + H*", "values": "as above"}, {"step": "chd* → cyclo[CH2CHCHCHCHCH]* + H*", "values": "as above"}, {"step": "cyclo[C(CHCH)CCHCHCH]* → cyclo[C(CHC)CCHCHCH]* + H*", "values": "as above"}, {"step": "cyclo[CH2CHCHCHCHCH]* → C6H6* + H*", "values": "as above"}, {"step": "cyclo[C(CHC)CCHCHCH]* → cyclo[C(CHC)CCCHCH]* + H*", "values": "as above"}, {"step": "cyclo[C(CHC)CCCHCH]* → CCHCHC(C)CHC*", "values": "as above"}, {"step": "CCHCHC(C)CHC* → CCHCHCC* + CHC*", "values": "as above"}, {"step": "C6H6* → C6H6(g)", "rev-vdW-DF2": [2.54, 2.54, -9.5, -4.9, -1.7], "r²SCAN+rVV10": [2.94, 2.94, -13.8, -8.4, -4.6], "optB88-vdW": [2.4, 2.4, -8.0, -3.7, -0.6], "RPBE": [0.98, 0.98, 7.2, 8.9, 10.1], "log10_prefactor": 17.5}, {"step": "CHC* → C2* + H*", "times": "3/5", "values": "as above"}, {"step": "C2* → 2 C*", "times": "3/5", "values": "as above"}, {"step": "CHC* + C* → CCHC*", "times": "2/5", "values": "as above"}, {"step": "CCHC* + C* → CCHCC*", "times": "2/5", "values": "as above"}, {"step": "CCHCC* + H* → CCHCHC*", "times": "2/5", "values": "as above"}, {"step": "CCHCHC* + C* → CCHCHCC*", "times": "2/5", "values": "as above"}, {"step": "2 H* → H2*, with no saddle by assumption", "times": "41/10", "values": "as above"}, {"step": "H2* → H2(g)", "times": "41/10", "values": "as above"}, {"step": "Rh* → Rh(s)", "values": "as above"}]}, "by_thermodynamics": {"about": "Each reactant's most favourable overall reaction by itself or with the film, whatever its rate, among the calculated solids and this network's gases, by rev-vdW-DF2's free energy at 300 °C.", "Rh(EtCp)(chd)": {"reaction": "Rh(EtCp)(chd)(g) → Rh(s) + 35/4 C(s) + 17/4 CH4(g)", "electronic energy, and free energy at 200, 300 and 400 °C with each gas at 1 bar, in eV": {"rev-vdW-DF2": [-5.1, -7.24, -7.64, -8.02], "r²SCAN+rVV10": [-5.25, -7.4, -7.79, -8.17], "optB88-vdW": [-5.29, -7.44, -7.83, -8.21], "RPBE": [-4.25, -6.39, -6.79, -7.17]}, "agreement": "The functionals agree on the sign at 300 °C, where they differ by up to 1.04 eV, or 14% of its mean size."}, "NH3": {"reaction": "NH3(g) → 3/2 H2(g) + 1/2 N2(g)", "electronic energy, and free energy at 200, 300 and 400 °C with each gas at 1 bar, in eV": {"rev-vdW-DF2": [0.84, -0.01, -0.12, -0.24], "r²SCAN+rVV10": [0.99, 0.14, 0.03, -0.09], "optB88-vdW": [0.77, -0.08, -0.19, -0.31], "RPBE": [0.8, -0.05, -0.16, -0.28]}, "agreement": "The functionals disagree on the sign at 300 °C, where they differ by up to 0.22 eV, or 176% of its mean size."}}, "decomposition_in_the_gas": {"method": "Single points in Gaussian bases in our DFT code, on PBE0-D3(BJ) structures, for the single steps that a search with the learned potential OrbMol-v2 found likeliest. Saddles have transition-state theory's rates, and bonds that break without one a ceiling, from rejoining at every collision. The rates are for 10 Pa of the vapour in 100 Pa of N2, and are forward ones alone, so less is lost where the products rejoin. Surfaces, chains and routes of several steps aren't counted, and can be far faster. Against 5 measured rates of silanes' and aluminium alkyls' eliminations at high pressure, the rates were off by a mean factor of 18.1 in ωB97M-V, 19.8 in PBE0-D3(BJ) and 86.0 in r²SCAN-D4. As free-energy barriers, in ωB97M-V, 8 differences between them of over 0.2 eV (0.68 on average) were 29% off, and 100% had the right sign. So ωB97M-V missed our pass mark (tenfold, with differences under 50% off and 85% right in sign). No transition metal's rate was checked, nor the slowing at low pressure. These rates aren't in the simulation.", "Rh(EtCp)(chd)": {"fastest_at_400_°C": "Rh(EtCp)(chd) → Rh(EtCp) + chd", "doubts": ["A cyclic diene can pass its hydrogens to the metal and on to another ligand, or lose them as H2, in several steps, which the total lacks.", "Some of these results are doubtful; see the notes after them."], "log10 of a ceiling on the calculated channels' forward rate per second at 200, 300 and 400 °C": {"ωB97M-V": [-13.1, -7.1, -2.9], "PBE0-D3(BJ)": [-15.3, -8.9, -4.4], "r²SCAN-D4": [-17.5, -10.7, -6.0], "ωB97M(2)": [-20.3, -13.0, -7.9], "CCSD(T)": [-18.8, -11.8, -6.9]}, "notes_on_the_results": {"doubts": ["The fastest channel, Rh(EtCp)(chd) → Rh(EtCp) + chd, needs a change of spin, so its real rate may be lower by many powers of ten.", "ωB97M-V's energy of Rh(EtCp)(chd) → Rh(EtCp) + chd is 52 kJ/mol below CCSD(T)'s 373 (both electronic), so the main value is unsure."]}}, "NH3": {"fastest_at_400_°C": "NH3 → NH2 + H", "log10 of a ceiling on the calculated channels' forward rate per second at 200, 300 and 400 °C": {"ωB97M-V": [-38.2, -29.6, -23.6], "PBE0-D3(BJ)": [-36.8, -28.6, -22.7], "r²SCAN-D4": [-36.3, -28.1, -22.3], "ωB97M(2)": [-38.4, -29.8, -23.8], "CCSD(T)": [-37.9, -29.4, -23.5]}}}}, "simulated_growth": {"about": "Simulated every 25 °C. Growth is the metal's atoms a nm² in the last cycle, and counts from 0.15. It's unlimited, as in chemical vapour deposition, if it's over 30 or if a dose of the precursor by itself still deposits over a quarter as much after 200 to 1,900 s of it, on the shared steps, which lack any traps or routes that this cycle's add. That deposit may then still be changing, by tenfold or more. What one reactant deposits otherwise is named at about that share, and etching is a net loss of the metal. Such rates assume an endless supply of gas. Self-limited growth needn't be saturated, since the cycle may clear the residues that stop a reactant by itself. A window is where growth is self-limited, the metal's share of the deposit is within 9 at.% of the film's, the precursor doesn't go on depositing with its residues, and no foreign solid is named. One is named only if it's favoured at the end of every dose (in unlimited growth, of the precursor's), among the elements and the incomplete set of compounds, nearly all binary, that were calculated. The face also has to hold over one atom a nm² of each of its foreign elements, even if only in whole ligands, so a solid may be favoured within a window too. Of several, the one that gains most for each of its atoms is named, though another may be more stable. Where the cycles swing, and no solid passes that test in all of them, one that passes it in over half of them is named. Wherever growth passed those tests as self-limited, up to five cycles were also run with the precursor's dose 100 times as long, and likewise with that of any co-reactant with Al or Zn. The precursor's part of a deposit is its metal, and that co-reactant's is all the rest. Unless that part was then under 4.5 atoms a nm², or under 7.5 times the usual growth, whole runs followed with the dose 10 and 100 times as long, and one that swings gives its mean. A rise from one length to the next is steep if each usual dose's length adds over 0.15 atoms a nm², and over a quarter of the usual growth. Growth doesn't count as self-limited where that part passes 45 atoms a nm² (80 for the precursor on a metal, with a co-reactant of Si or B, or with one of Al or Zn where the precursor alone deposits under 0.15) with or after a steep rise, even if it then levels off. Where the hundredfold dose gave under 45, but over 13.5 and over 22.5 times the usual growth, a dose 1,000 times as long was run too, which counts only if its own rise is steep. All those runs start from the clean face, which a longer dose can poison sooner, so a rise can be missed. The amounts are given up to 400 °C, and not for the further runs. All four functionals put every checked deposition from a halide, a carbonyl or RuO4 too far uphill, by about half of its enthalpy's mean size, so a lack of growth, or etching, may be false even where they agree.", "doubt": "At 450 to 650 °C in RPBE the deposit rises in step with the precursor's dose, though the precursor alone deposits almost nothing. That run has only the shared steps, and may crowd the precursor's own O, N or Si differently, so either result may be false. In the model all sites are alike, and each fragment and top has the best place that was found, so on this face every site can act as the step's edge, and the terraces have no paths of their own. As the precursor lands, a ligand already lets go of much of its hold on the metal, so its binding includes that, and its first barriers aren't those of the whole molecule. Whether a search finds such a form is partly chance, and can make similar precursors' binding differ by over 2 eV. The precursor's carbon has no sink in the model's main runs, so any that stays shuts the face, and limits the growth by assumption. A lack of deposition by the precursor alone, or a window's upper end, is therefore no sign that it's stable. In the other limit, if its carbon can also become graphite with no barrier, which may be too easy, the precursor alone first goes on depositing at 275 °C in rev-vdW-DF2. Only bare C atoms and chains become graphite, so any other fragments can jam the face, and delay that by over 100 K. Growth counts as self-limited at 175 °C in RPBE, though it's unlimited at a lower temperature. Only thresholds tell the two apart, so it may still rise in step with the dose. At 300 °C in rev-vdW-DF2; 375 °C in r²SCAN+rVV10 the cycles don't settle, but swing, and their mean is given. Such swings need the model's uniform layer, and may not be real. Whether rev-vdW-DF2 has a window rests on which adsorbates are assumed to crowd each other.", "rev-vdW-DF2": {"outcomes": {"50 to 300 °C": "no growth of Rh, with solid C favoured", "325 to 350 °C": "self-limited growth, with solid C favoured", "375 to 650 °C": "self-limited growth"}, "°C": [100, 150, 200, 250, 300, 350, 400], "Rh in a cycle": [0, 0, 0, 0, 0.0085, 1.7, 1.8], "Rh from the precursor alone, with no sink for its carbon": [0, 0, 0, 0, 0, 0, 0], "Rh from the precursor alone, if its residues can form solids, and its carbon graphite, with no barrier": [0, 0, 0, 0.0068, 2.9, 3.6, 8.0], "where_the_layer_swings_from_cycle_to_cycle_so_that_the_last_ones'_mean_is_given": "300 to 325 °C", "C left in broken ligands by its first dose": [20, 20, 20, 19, 18, 18, 19], "at_300_°C_where_the_cycles_give_no_growth": {"left_on_each_nm2": {"CCHCHCHC*": 2.2, "CCHCHCC*": 1.4, "N*": 1.1, "CCHC*": 0.23}}}, "r²SCAN+rVV10": {"outcomes": {"50 to 350 °C": "no growth of Rh, with solid C favoured", "375 to 400 °C": "self-limited growth, with solid C favoured", "425 to 650 °C": "self-limited growth"}, "°C": [100, 150, 200, 250, 300, 350, 400], "Rh in a cycle": [0, 0, 0, 0, 0, 0.039, 1.7], "Rh from the precursor alone, with no sink for its carbon": [0, 0, 0, 0, 0, 0, 0], "Rh from the precursor alone, if its residues can form solids, and its carbon graphite, with no barrier": [0, 0, 0.0069, 0, 3.1, 3.1, 4.5], "where_the_layer_swings_from_cycle_to_cycle_so_that_the_last_ones'_mean_is_given": "375 °C", "C left in broken ligands by its first dose": [20, 20, 20, 20, 20, 19, 19], "at_350_°C_where_the_cycles_give_no_growth": {"left_on_each_nm2": {"CCHCHCHC*": 2.4, "N*": 1.0, "CCHC*": 0.74, "CCHCHCC*": 0.61}, "most_limiting_step": "C* + N* → CN*, in the dose and purge of NH3. Its barrier on the bare face is 1.82 eV. Made ten times faster both ways, it raises the growth a few cycles later from 0.039 to 0.16, the most of 38 tried that pile up no residue. Over the last 20 of 200 more cycles the mean growth is 0.15 with that haste, and 0.039 without."}}, "optB88-vdW": {"outcomes": {"50 to 300 °C": "no growth of Rh, with solid C favoured", "325 to 350 °C": "self-limited growth, with solid C favoured", "375 to 650 °C": "self-limited growth"}, "°C": [100, 150, 200, 250, 300, 350, 400], "Rh in a cycle": [0, 0, 0, 0, 0, 2.3, 3.8], "Rh from the precursor alone, with no sink for its carbon": [0, 0, 0, 0, 0, 0, 0], "Rh from the precursor alone, if its residues can form solids, and its carbon graphite, with no barrier": [0, 0, 0.015, 0.0076, 4.2, 5.7, 13], "still_changing_in_the_last_cycle": "300 °C", "C left in broken ligands by its first dose": [20, 20, 20, 20, 19, 19, 19], "at_300_°C_where_the_cycles_give_no_growth": {"left_on_each_nm2": {"CCHCHCC*": 2.0, "CCHCHCHC*": 1.7, "N*": 1.0, "CCHC*": 0.17}, "most_limiting_step": "cyclo[C(CHCH3)CHCHCHCH]* → cyclo[C(CHCH3)CHCHCHCH](g), in the dose and purge of Rh(EtCp)(chd). Its barrier on the bare face is 3.56 eV. Made ten times faster both ways, it raises the growth a few cycles later from 0.0002 to 0.062, the most of 32 tried that pile up no residue. Over the last 20 of 200 more cycles the mean growth is 0.017 with that haste, and 0.0073 without."}}, "RPBE": {"outcomes": {"50 °C": "unlimited growth", "75 °C": "unlimited growth, with solid C favoured", "100 to 150 °C": "no growth of Rh, with solid C favoured", "175 °C": "self-limited growth, with solid C favoured", "200 to 400 °C": "unlimited growth, with solid C favoured", "425 to 650 °C": "growth; the deposit rises steeply with a longer dose of Rh(EtCp)(chd), to several layers"}, "°C": [100, 150, 200, 250, 300, 350, 400], "Rh in a cycle": [0, 0, 1.2, 1.0, 1.0, 1.1, 1.2], "Rh from the precursor alone, with no sink for its carbon": [0.024, 0, 1.2, 0.98, 0.9, 0.81, 0.31], "Rh from the precursor alone, if its residues can form solids, and its carbon graphite, with no barrier": [2.1, 0.3, 0.85, 3.4, 7.5, 4.8, 3.2], "still_changing_in_the_last_cycle": "175 °C", "earlier_cycles_that_did_grow_where_the_last_doesn't,_if_ten_or_more": {"100 °C": 38}, "C left in broken ligands by its first dose": [13, 14, 12, 11, 8.2, 5.0, 4.7]}, "rev-vdW-DF2, if every adsorbate crowds every other": {"50 to 575 °C": "no growth of Rh, with solid C favoured", "600 to 650 °C": "self-limited growth, with solid C favoured"}}, "one_simulated_cycle": {"about": "Cycle 3 of rev-vdW-DF2's simulation at 400 °C, on each nm². Only the largest amounts are given.", "doses": [{"dose": "Rh(EtCp)(chd)", "gases_given_off_less_taken_up": {"H2(g)": 7.8, "Rh(EtCp)(chd)(g)": -1.8, "C6H6(g)": 0.79, "chd(g)": 0.23, "HCN(g)": 0.11, "cyclo[C(CHCH3)CHCHCHCH](g)": 0.098, "N2(g)": 0.069}, "left_after_its_purge": {"CCHCHCC*": 3.4, "C*": 0.45, "CCHCC*": 0.22, "CCHC*": 0.15, "C2*": 0.083, "N*": 0.063}}, {"dose": "NH3", "gases_given_off_less_taken_up": {"H2(g)": 330000, "NH3(g)": -220000, "N2(g)": 110000, "HCN(g)": 16}, "left_after_its_purge": {"C*": 2.6, "N*": 0.2, "CN*": 0.11, "C2*": 0.064}}]}, "simulated_window_up_to_400_°C": {"rev-vdW-DF2": "375 to 400 °C", "r²SCAN+rVV10": "none", "optB88-vdW": "375 to 400 °C", "RPBE": "none", "agreement": "The functionals disagree on whether there is one.", "rev-vdW-DF2, if every adsorbate crowds every other": "none", "what the precursor's own deposition leaves of each window if its carbon can also become graphite with no barrier": {"rev-vdW-DF2": "none", "optB88-vdW": "none"}, "caveat": "Within rev-vdW-DF2's window, a long dose of the precursor by itself favours solid C. It might go on decomposing on that solid, which the model can't show, so a real window may end far lower.", "solids_within_a_cycle": "At 400 °C rev-vdW-DF2 favours solid C after Rh(EtCp)(chd), by 0.70 eV an atom. The model keeps such atoms on top, for another dose to remove, so a real film may be less pure, or that solid.", "self-limited growth, without the window's other conditions": {"rev-vdW-DF2": "325 to 400 °C", "r²SCAN+rVV10": "375 to 400 °C", "optB88-vdW": "325 to 400 °C", "RPBE": "175 °C"}}}